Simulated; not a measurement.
{"formula": "TiMo2", "space_group": "Fmmm", "property": "Bader charges", "method": {"name": "r²SCAN, with Bader's analysis of the density", "program": "our DFT code", "known_error": "In our tests on over 100 crystals, our DFT code's and VASP's mean charges of an element differed by 0.01 e in the median, and by about 0.3 e at most, in perchlorates, where our DFT code's match a calculation with all the electrons."}, "notes": ["A Bader charge is not an oxidation state: in a salt it's usually smaller, and in an alloy it also counts how the atoms share the space.", "Our own script averages the atoms' charges, and gives any maximum of the density on a bond between two like atoms of a non-metal or metalloid to those atoms.", "Electrons between the atoms, as in an electride, count as an atom's unless the density has a maximum there."], "caution": "The crystal's structure or ground state is in some doubt; see the notes after the results.", "structure": {"cell": {"a": 3.147, "b": 4.558, "c": 13.197}, "sites": [["Ti", "4a", 0, 0, 0], ["Mo", "8i", 0, 0, 0.3314]], "relaxed_in": "r²SCAN", "starting_structure": "a calculated one from the Alexandria database"}, "values": {"mean_charges_e": {"Ti": 0.94, "Mo": -0.47}, "mean_basin_volumes_Å3": {"Ti": 11.4, "Mo": 17.9}}, "ground_state": {"method": "r²SCAN", "program": "our DFT code", "energy_above_hull_meV_per_atom": 89, "magnetic_order": "none"}, "notes_on_the_results": {"notes": ["The remaining notes are on the crystal's structure and ground state.", "The crystal lies 89 meV per atom above another structure of this formula, one from OQMD in space group I4/mmm."]}, "run_times": {"this_property": ["Our DFT code, r²SCAN single point with Bader charges (3 atoms, 4,608 k-points): 30 s on 4 vCPUs (Intel Xeon)."]}}